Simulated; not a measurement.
{"formula": "Ra2CoNbO6", "space_group": "I4/mmm", "property": "effective masses", "method": {"name": "r²SCAN+U without spin–orbit coupling or phonons, as the bare bands' conductivity masses, averaged over each edge's carriers at 300 K", "program": "The DFT code and BoltzTraP2 26.3.1", "known_error": "We have no test on magnets or on bands as narrow as its electrons', whose masses depend strongly on the functional and the U, and whose real carriers often hop as small polarons."}, "notes": ["A carrier's mass is the harmonic mean over directions.", "The distance to the next band is the least at one k-point, among the states within 0.1 eV of the edge.", "The masses are averaged over magnetic domains.", "Spin–orbit coupling on its heavy atoms can change the masses markedly.", "The moments are held in their order, which a real crystal may have lost at 300 K. Another order, even of nearly the same energy, can halve or double a heavy mass.", "These masses can depend strongly on the U, and with the same U two codes differed by a quarter in one of our tests. Real carriers in such a crystal may hop as small polarons, which are left out.", "The remaining notes are on the crystal's structure and ground state.", "One compound that might be among its lowest competing phases, Ra₈Co₇O₂₁ (structure by analogy, space group Fdd2, with 72 atoms in its primitive cell), went uncalculated, so the energy above the hull may be too low.", "Nearly all the compounds of Ra from which the hull is built are copies of like elements' compounds, so a missing competing phase is likelier than usual.", "In our tests on oxides, the gap in r²SCAN with a U missed measured ones by 0.5 eV on average, and was about as often too wide as too narrow.", "r²SCAN+U can choose the wrong magnetic order, or give one to a crystal that really has none.", "With a U, an order of the d orbitals can distort a crystal far more than it really does."], "caution": "Some of these results are doubtful; see the notes after them.", "values": {"electron_mass_mₑ": 5.0, "electron_masses_by_direction_mₑ": {"in the ab plane": 6.5, "along c": 3.4}, "electron_density_of_states_mass_mₑ": 9.6, "effective_density_of_conduction_states_at_300_K_per_cm3": 7.5e+20, "distance_to_the_next_conduction_band_of_its_spin_eV": 0.0, "hole_mass_mₑ": 1.2, "hole_masses_by_direction_mₑ": {"in the ab plane": 1.7, "along c": 0.82}, "hole_density_of_states_mass_mₑ": 1.6, "effective_density_of_valence_states_at_300_K_per_cm3": 5.3e+19, "distance_to_the_next_valence_band_of_its_spin_eV": 0.0}, "structure": {"cell": {"a": 5.943, "c": 7.928}, "sites": [["Ra", "4d", 0, 0.5, 0.25], ["Co", "2a", 0, 0, 0], ["Nb", "2b", 0, 0, 0.5], ["O", "4e", 0, 0, 0.2379], ["O", "8h", 0.264, 0.264, 0]], "relaxed_in": "r²SCAN+U (U = 2.3 eV on Co)", "starting_structure": "a guess, made by putting other elements into another crystal's structure, with its cell estimated from like compounds, by learned potentials and a fit to DFT's volumes"}, "ground_state": {"method": "r²SCAN+U", "program": "dft", "energy_above_hull_meV_per_atom": 42, "magnetic_order": "antiferromagnetic", "kind_of_order_is_decided_in_this_method": false}, "notes_on_the_results": {"notes": ["The gap of these bands, 1.41 eV, is well under HSE06's, 2.48, but HSE06 can overstate the gaps of such compounds, so either may be the nearer.", "The magnetic cell is twice as large as the crystal's primitive cell. That folds the bands, so the next band can be the same one, brought from another wavevector.", "The remaining notes are on the crystal's structure and ground state.", "The crystal's relaxation began in space group Fm-3m with 10 atoms in the primitive cell, and didn't keep that symmetry."]}, "run_times": {"this_property": ["r²SCAN+U single point with band energies, 5 runs (20 atoms, 256 k-points, spin-polarised): from 95 s (bands at 60 k-points) to 2.7 min (bands at 320 k-points) on 16 vCPUs (Intel Xeon), summing to 11 min.", "BoltzTraP2, band interpolation and Boltzmann transport (20 atoms, 20 bands, 586 irreducible k-points): 11 s on 4 vCPUs (Intel Xeon).", "Together these used 3.0 vCPU-hours."]}}